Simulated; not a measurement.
{"title": "The residual resistivity of TiSi2 (C54) with Ar on sites of Si, 2.9 for each 100 of all its sites, which is 4% of its Si sites", "composition, at.%": {"Ti": 33.3, "Si": 63.8, "Ar": 2.9}, "the perfect crystal": "TiSi2 (C54), Fddd (70)", "series": ["The residual resistivity of TiSi2 (C54) with Ar on sites of Si", "The residual resistivity of TiSi2 (C54) with defects, about 3 for each 100 of all the crystal's sites", "The residual resistivity of silicides with Ar on sites of Si, about 3 for each 100 of all the crystal's sites"], "method": "The Kubo–Greenwood formula, summed by our own script on the levels and velocities of plane-wave PAW DFT in VASP 6.6.1, in r²SCAN, PBEsol and LDA, all on structures that PBEsol relaxed at 400 eV on 2×2×2 k-points. Each method has one self-consistent run on each cell, on 8 other inequivalent k-points, at 400 eV, with a Gaussian smearing of 0.1 eV and the PBE PAW datasets Si, Ar and Ti_pv. The runs have no spin, and no moments were tried. A periodic cell conducts perfectly by itself, so each one's conductivity, as a mean over directions, was summed with an added scattering rate η of 0.1 to 0.5 eV (a Lorentzian's half width), and fitted to 1/(ρ + aη) + cη. The result is the cells' mean ρ, and the extrapolation is our own. The atoms are at rest, so it leaves out phonons, as well as grain boundaries, surfaces, spin–orbit coupling and localisation beyond the cell.", "structures found by": "Three supercells of different shapes each had 70 Ti and 140 Si sites. In each, 6 random Si atoms were replaced by Ar. Each cell was shaken and relaxed on the learned potential PET-MAD, and PBEsol then relaxed its atoms and its cell. The disorder is frozen in, and wasn't annealed. We didn't calculate whether the crystal would hold so much, or would hold it in this form, so a real film may instead have other defects, clusters or a second phase.", "our tests": "We compared about 680 of our results with about 3 defects for each 100 sites, in PBEsol, with the dilute limit by another method and program, which they needn't match exactly. In hosts with ample carriers, about 530 defects with no spin gave a median of 0.99 times that limit, with four fifths between 0.78 and 1.22 times, and all between 0.3 and 2.5. Another 70 weak scatterers, whose limit is under 5 µΩ·cm, gave 0.8 to 2.3 times, and 34 that were run with spin 0.2 to 1.9. In semimetals and other hosts with few carriers, 46 gave 0.1 to 3.3 times. That leaves out the cases that we call unresolved and ten whose guests lay in another place, and no larger amount was compared. The functionals share these errors, so their spread is no bound on them.", "lab check": "This method narrowly passed its lab check on crystals. r²SCAN (or PBEsol, for three with moments) was off by a factor of 1.32 on average, where our limit for passing is 1.35, against the measured residual resistivities of 21 crystals with 2 to 26% of vacancies or solutes. It gave 0.6 to 1.3 times the measured value, but 3.5 times for one nitride whose perfect crystal is unstable. It put in the right order all ten pairs that differ only in amount, and whose measured values differ by over 20%. None had interstitials or exchanged atoms, and none was of NiAl, TiN, Ru, Mo, Rh or Ir.", "results": {"r²SCAN": {"the residual resistivity, in µΩ·cm": 81.6, "the same from each cell alone, µΩ·cm": [90.0, 78.2, 76.5], "the same from η of 0.2 to 0.6 eV, µΩ·cm": 87.2, "the same for the perfect crystal, which should give zero, µΩ·cm": 1.1, "states at the Fermi level, per eV and atom": 0.32, "the perfect crystal's states there": 0.36}, "PBEsol": {"the residual resistivity, in µΩ·cm": 79.3, "the same from each cell alone, µΩ·cm": [85.3, 78.5, 73.9], "the same from η of 0.2 to 0.6 eV, µΩ·cm": 85.4, "the same for the perfect crystal, which should give zero, µΩ·cm": 1.4, "states at the Fermi level, per eV and atom": 0.35, "the perfect crystal's states there": 0.39}, "LDA": {"the residual resistivity, in µΩ·cm": 79.8, "the same from each cell alone, µΩ·cm": [85.7, 79.2, 74.5], "the same from η of 0.2 to 0.6 eV, µΩ·cm": 86.1, "the same for the perfect crystal, which should give zero, µΩ·cm": 1.4, "states at the Fermi level, per eV and atom": 0.35, "the perfect crystal's states there": 0.4}}, "the methods' range, as % of their mean": 3, "the resistivity over the number of defects for each 100 of all the sites, µΩ·cm": {"r²SCAN": 29, "PBEsol": 28, "LDA": 28}, "each element's rough share of the states at the Fermi level within the atoms' spheres, in r²SCAN, %": {"Ti": 81, "Si": 17, "Ar": 2}, "the relaxed cells, in PBEsol": {"density, g/cm³": 4.13, "the perfect crystal's density, g/cm³": 4.18, "swelling over the perfect crystal with as many sites, % by volume (unsure by 0.5 points or more)": 2.1, "the largest principal strain of any cell against the perfect crystal, at equal volumes, % (unsure by up to 2 points)": 0.2, "rms move of the atoms from their sites, Å": 0.11, "shortest and typical distance from an atom of the first element to the nearest of the second, Å": {"Ar–Ar": [2.61, 4.95], "Ar–Ti": [2.38, 2.51], "Ar–Si": [2.69, 2.77], "Ti–Ti": [3.02, 3.16], "Ti–Si": [2.46, 2.54], "Si–Si": [2.36, 2.51]}}, "the first cell": {"vectors, Å": [[-4.788, -12.349, 4.295], [4.789, 4.097, 12.828], [-11.98, 8.228, 4.268]], "atoms, Å": [["Si", -3.6, -8.75, 6.39], ["Si", -14.08, -2.5, 12.98], ["Si", -2.4, -5.45, 8.56], ["Si", -3.61, -3.4, 6.43], ["Si", -3.83, -0.62, 6.66], ["Si", -2.42, -2.8, 8.56], ["Si", -2.42, 2.79, 8.57], ["Si", -1.23, 0.75, 6.43], ["Si", -1.23, 3.38, 6.39], ["Si", -0.04, 1.31, 8.57], ["Si", -4.82, -5.48, 12.82], ["Si", -3.62, -7.53, 10.68], ["Si", -3.63, -4.86, 10.69], ["Si", -2.41, -6.9, 12.79], ["Si", -2.64, -1.47, 13.09], ["Si", -1.2, -3.59, 10.68], ["Si", 0.01, -2.81, 12.83], ["Si", -0.01, 2.78, 12.85], ["Si", 1.24, 0.78, 10.75], ["Si", 1.15, 3.39, 10.67], ["Si", 2.41, 1.33, 12.84], ["Si", -2.27, -5.5, 16.85], ["Si", -1.22, -7.54, 14.89], ["Si", -1.15, -4.81, 14.86], ["Si", -0.08, -6.89, 16.91], ["Si", -4.8, -5.45, 4.29], ["Si", 1.21, -3.42, 14.96], ["Si", 1.19, -0.75, 14.98], ["Si", -2.4, -6.9, 4.29], ["Si", -1.22, -3.38, 2.16], ["Si", -1.13, -0.71, 1.92], ["Si", -11.89, 5.3, 8.58], ["Si", -4.79, -9.54, 8.53], ["Si", -6.07, 0.74, 6.42], ["Si", -6.04, 3.43, 6.49], ["Si", -4.85, 1.35, 8.55], ["Si", -9.55, -5.49, 12.81], ["Si", -3.61, 4.81, 6.42], ["Si", -8.38, -4.85, 10.68], ["Si", -2.41, 5.45, 8.54], ["Si", -7.18, -1.39, 12.84], ["Si", -6.02, -3.43, 10.69], ["Si", -6.03, -0.71, 10.73], ["Si", -4.86, -2.84, 12.83], ["Si", -4.79, 2.74, 12.84], ["Si", -3.7, 0.79, 10.68], ["Si", -3.61, 3.4, 10.71], ["Si", -2.4, 1.33, 12.85], ["Si", -2.38, 6.86, 12.81], ["Si", -1.22, 4.83, 10.68], ["Si", -5.99, -4.86, 14.97], ["Si", -0.02, 5.42, 12.8], ["Si", -4.81, -1.36, 17.13], ["Si", -3.6, -3.43, 14.95], ["Si", -3.66, -0.67, 15.07], ["Si", -2.42, -2.78, 17.1], ["Si", -7.21, -1.34, 4.29], ["Si", -1.23, 0.67, 14.97], ["Si", -1.22, 3.37, 14.98], ["Si", -4.86, -2.81, 4.26], ["Si", -4.97, 2.71, 4.48], ["Si", -3.57, 0.57, 2.14], ["Si", -2.45, 1.49, 4.25], ["Si", -7.19, -5.43, 8.56], ["Si", -5.93, -7.4, 6.42], ["Si", -5.99, -4.8, 6.43], ["Si", -4.79, -6.87, 8.56], ["Si", -4.87, -1.41, 8.66], ["Si", -8.37, 4.8, 6.45], ["Si", -13.05, -4.92, 10.66], ["Si", -7.17, 5.43, 8.58], ["Si", -11.9, -1.35, 12.81], ["Si", -10.75, -3.39, 10.7], ["Si", -10.75, -0.7, 10.67], ["Si", -9.56, -2.8, 12.83], ["Si", -9.58, 2.72, 12.82], ["Si", -8.4, 0.7, 10.7], ["Si", -8.39, 3.36, 10.7], ["Si", -7.18, 1.31, 12.83], ["Si", -7.16, 6.65, 12.87], ["Si", -5.99, 4.8, 10.71], ["Si", -5.88, 7.43, 10.65], ["Si", -4.77, 5.41, 12.84], ["Si", -9.43, -1.24, 17.08], ["Si", -8.37, -3.42, 14.99], ["Si", -8.33, -0.71, 14.94], ["Si", -7.19, -2.79, 17.1], ["Si", -7.18, 2.76, 17.1], ["Si", -5.98, 0.71, 14.97], ["Si", -5.98, 3.38, 14.97], ["Si", -4.8, 1.34, 17.11], ["Si", -9.58, 2.77, 4.29], ["Si", -3.61, 4.78, 14.96], ["Si", -3.53, 7.43, 14.96], ["Si", -7.24, 1.32, 4.28], ["Si", -11.92, -5.46, 8.53], ["Si", -10.86, -7.42, 6.4], ["Si", -10.77, -4.79, 6.42], ["Si", -9.57, -6.9, 8.57], ["Si", -9.58, -1.35, 8.55], ["Si", -8.39, -3.37, 6.42], ["Si", -8.41, -0.71, 6.43], ["Si", -7.21, -2.77, 8.56], ["Si", -7.21, 2.75, 8.58], ["Si", -13.15, 0.73, 10.68], ["Si", -1.19, -4.86, 6.42], ["Si", -11.97, 1.33, 12.82], ["Si", 0.09, -1.48, 8.39], ["Si", -10.75, 4.77, 10.71], ["Si", -10.91, 7.44, 10.62], ["Si", -9.55, 5.37, 12.84], ["Si", 2.31, 2.8, 8.55], ["Si", -13.18, -0.66, 14.92], ["Si", 0.02, -5.48, 12.78], ["Si", -10.75, 0.73, 14.95], ["Si", -10.75, 3.38, 14.94], ["Si", -9.55, 1.35, 17.09], ["Si", -9.59, 6.87, 17.1], ["Si", -8.35, 4.8, 14.97], ["Si", -8.38, 7.48, 14.98], ["Si", -7.19, 5.45, 17.11], ["Si", -7.13, 10.97, 17.04], ["Si", -5.7, 8.77, 15.25], ["Si", -10.74, -0.67, 19.24], ["Si", -9.49, 5.54, 4.38], ["Si", -14.37, -1.3, 8.5], ["Si", -8.37, 0.73, 19.24], ["Si", -13.16, -0.7, 6.39], ["Si", -11.95, -2.77, 8.55], ["Si", -11.98, 2.72, 8.55], ["Si", -10.78, 0.71, 6.42], ["Si", -10.78, 3.38, 6.42], ["Si", -9.59, 1.32, 8.56], ["Si", -9.57, 6.86, 8.55], ["Ar", -15.41, -3.3, 10.72], ["Ar", -1.26, -0.79, 10.75], ["Ar", -2.31, -1.3, 4.37], ["Ar", -8.41, -8.96, 6.38], ["Ar", -8.43, 8.71, 10.96], ["Ar", -7.0, 9.58, 12.97], ["Ti", -1.2, -6.22, 10.68], ["Ti", -2.4, -8.2, 8.52], ["Ti", -1.22, 2.09, 10.71], ["Ti", -2.41, -0.01, 8.59], ["Ti", -3.62, -6.2, 14.92], ["Ti", -0.02, 4.1, 8.53], ["Ti", -1.19, -2.09, 14.99], ["Ti", -2.42, -4.12, 12.79], ["Ti", -3.6, -2.08, 2.13], ["Ti", 0.0, -0.01, 12.86], ["Ti", -6.02, -10.25, 6.37], ["Ti", 2.38, 4.14, 12.75], ["Ti", -3.6, -6.14, 6.42], ["Ti", -4.81, -8.26, 4.26], ["Ti", -1.21, -2.1, 6.39], ["Ti", -2.4, -4.16, 4.3], ["Ti", 1.12, 2.04, 6.39], ["Ti", -0.06, 0.0, 4.28], ["Ti", -3.6, 6.16, 10.69], ["Ti", -4.8, 4.11, 8.58], ["Ti", -5.99, -2.08, 14.99], ["Ti", -7.19, -4.14, 12.84], ["Ti", -3.59, 2.04, 14.97], ["Ti", -4.79, -0.03, 12.84], ["Ti", -1.21, 6.14, 14.98], ["Ti", -2.39, 4.1, 12.83], ["Ti", -8.39, -6.12, 6.42], ["Ti", -4.8, -4.13, 17.11], ["Ti", -5.99, -2.04, 6.43], ["Ti", -7.18, -4.1, 4.31], ["Ti", -3.61, 2.02, 6.45], ["Ti", -4.84, 0.04, 4.29], ["Ti", -6.01, -6.19, 10.69], ["Ti", -7.18, -8.2, 8.55], ["Ti", -3.61, -2.09, 10.73], ["Ti", -4.8, -4.11, 8.56], ["Ti", -10.7, -2.04, 14.95], ["Ti", -11.97, -4.12, 12.8], ["Ti", -8.37, 2.05, 14.96], ["Ti", -9.58, -0.03, 12.84], ["Ti", -5.97, 6.15, 14.98], ["Ti", -7.19, 4.04, 12.83], ["Ti", -8.39, -2.08, 19.27], ["Ti", -4.78, 8.2, 12.85], ["Ti", -10.78, -2.05, 6.41], ["Ti", -7.17, 0.01, 17.1], ["Ti", -8.4, 2.05, 6.43], ["Ti", -4.8, 4.1, 17.11], ["Ti", -6.0, 6.16, 6.41], ["Ti", -7.17, 4.1, 4.29], ["Ti", -8.39, -2.07, 10.7], ["Ti", -9.57, -4.11, 8.55], ["Ti", -6.0, 2.05, 10.71], ["Ti", -7.21, -0.01, 8.58], ["Ti", 1.23, -2.09, 10.68], ["Ti", -11.98, 4.09, 12.82], ["Ti", -8.41, 10.27, 14.95], ["Ti", -9.73, 8.11, 12.9], ["Ti", -10.77, 2.06, 19.17], ["Ti", -11.95, 0.0, 17.07], ["Ti", -13.18, 2.06, 6.42], ["Ti", -9.58, 4.11, 17.09], ["Ti", -10.8, 6.13, 6.44], ["Ti", -7.2, 8.22, 17.15], ["Ti", -13.16, -2.02, 10.64], ["Ti", -14.36, -4.09, 8.55], ["Ti", -10.78, 2.04, 10.69], ["Ti", -11.98, -0.02, 8.55], ["Ti", -8.39, 6.14, 10.7], ["Ti", -9.58, 4.09, 8.56]]}, "run_times": ["relaxations with the learned potential PET-MAD, and not DFT, 4 runs (210 atoms): 32 to 47 s each on 4 vCPUs (AMD EPYC, Intel Xeon).", "PBEsol relaxation, in VASP, 4 runs (210 atoms): 601 to 5,895 s each on 32 vCPUs (AMD EPYC, Intel Xeon).", "r²SCAN single point with optical matrix elements, in VASP, 6 runs (210 atoms): 2,409 to 4,123 s each on 32 vCPUs (AMD EPYC).", "PBEsol single point with optical matrix elements, in VASP, 6 runs (210 atoms): 1,251 to 3,230 s each on 32 vCPUs (AMD EPYC).", "LDA single point with optical matrix elements, in VASP, 6 runs (210 atoms): 875 to 4,628 s each on 32 vCPUs (AMD EPYC, Intel Xeon)."]}